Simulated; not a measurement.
{"formula": "(NH4)2BeF4", "space_group": "Pnma", "property": "Bader charges", "method": {"name": "r²SCAN+rVV10, with Bader's analysis of the density", "program": "our DFT code", "known_error": "In our tests on over 100 crystals, our DFT code's and VASP's mean charges of an element differed by 0.01 e in the median, and by about 0.3 e at most, in perchlorates, where our DFT code's match a calculation with all the electrons."}, "notes": ["A Bader charge is not an oxidation state: in a salt it's usually smaller, and in an alloy it also counts how the atoms share the space.", "Our own script averages the atoms' charges, and gives any maximum of the density on a bond between two like atoms of a non-metal or metalloid to those atoms.", "The remaining notes are on the crystal's structure and ground state.", "In a crystal of molecules, the gap in r²SCAN+rVV10 was typically 35 to 45% narrower than by G₀W₀ in our tests."], "values": {"mean_charges_e": {"N": -1.18, "H": 0.51, "Be": 1.78, "F": -0.88}, "mean_basin_volumes_Å3": {"N": 15.0, "H": 2.4, "Be": 1.3, "F": 15.7}}, "structure": {"cell": {"a": 7.383, "b": 5.95, "c": 10.305}, "sites": [["N", "4c", 0.0652, 0.25, 0.1991], ["N", "4c", 0.3046, 0.25, 0.8988], ["H", "4c", 0.0356, 0.25, 0.2957], ["H", "4c", 0.1672, 0.25, 0.8788], ["H", "4c", 0.3786, 0.25, 0.8143], ["H", "4c", 0.446, 0.25, 0.354], ["H", "8d", 0.1427, 0.1114, 0.1781], ["H", "8d", 0.1626, 0.6107, 0.4525], ["Be", "4c", 0.2428, 0.25, 0.5789], ["F", "4c", 0.248, 0.25, 0.429], ["F", "4c", 0.438, 0.25, 0.6373], ["F", "8d", 0.1484, 0.0325, 0.6247]], "relaxed_in": "r²SCAN+rVV10", "starting_structure": "a measured one from the Crystallography Open Database"}, "ground_state": {"method": "r²SCAN+rVV10", "program": "our DFT code", "energy_above_hull_meV_per_atom": 0, "magnetic_order": "none"}, "run_times": {"this_property": ["Our DFT code, r²SCAN+rVV10 single point with Bader charges (60 atoms, 80 k-points): 23 s on 16 vCPUs (Intel Xeon)."]}}